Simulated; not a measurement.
{"formula": "Y(ClO4)3", "space_group": "P6_3/m", "property": "band gap", "method": {"name": "HSE06, without phonons or spin–orbit coupling, but for the values that name the coupling", "program": "dft"}, "notes": ["Coordinates of k are in the reciprocal axes of the conventional cell."], "caution": "The crystal's structure or ground state is in some doubt; see the notes after the results.", "values": {"band_gap_eV": 7.34, "gap_type": "direct", "valence_top_at": "K", "conduction_bottom_at": "K", "least_direct_gap_eV": 7.34, "band_gap_with_spin_orbit_eV": 7.33}, "structure": {"cell": {"a": 9.485, "c": 5.561}, "sites": [["Y", "2c", "1/3", "2/3", 0.25], ["Cl", "6h", 0.3936, 0.0941, 0.25], ["O", "6h", 0.0811, 0.3839, 0.25], ["O", "6h", 0.2894, 0.16, 0.25], ["O", "12i", 0.1467, 0.6468, 0.5395]], "relaxed_in": "r²SCAN", "starting_structure": "a calculated one from the Materials Cloud three-dimensional crystals database, as copied in the data set Massive Atomic Diversity"}, "ground_state": {"method": "r²SCAN", "program": "dft", "energy_above_hull_meV_per_atom": 104, "band_gap_eV": 6.02, "magnetic_order": "none"}, "notes_on_the_results": {"notes": ["The valence bands are as high at a point near k = (0, 0, 0.25), to within 0.01 eV.", "The gap with spin–orbit coupling is HSE06's, less the 0.01 eV that the coupling takes from the gap in r²SCAN on this structure.", "The remaining notes are on the crystal's structure and ground state.", "Learned potentials relaxed some other structures of this formula and put them higher, and DFT didn't calculate them, so one may still be lower."], "on_the_method": {"known_error": "In our tests on 19 crystals other than halides to which it gave over 6 eV, HSE06 missed the measured gap, mostly an edge of absorption, by 0.65 eV on average, and was usually too narrow."}}, "run_times": {"this_property": ["HSE06 single point with band energies (32 atoms, 16 k-points, bands at 2 k-points): 38 s on 16 vCPUs (AMD EPYC).", "r²SCAN+SOC single point with band energies (32 atoms, 36 k-points, with a search for the band edges over many further k-points): 27 s on 16 vCPUs (AMD EPYC).", "Together these used 17 vCPU-minutes.", "Of these, the runs added for a study of the band edges with spin–orbit coupling (methods run: r²SCAN+SOC) used 7.2 vCPU-minutes.", "A calculation may also rest on runs that weren't added for it."]}}